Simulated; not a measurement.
{"formula": "Sm3Ru", "space_group": "Pnma", "property": "Mössbauer parameters", "of": {"nucleus": "99Ru"}, "method": {"name": "r²SCAN", "program": "our DFT code", "known_error": "In our tests its isomer shifts missed 11 measured ones by 0.06 mm/s on average, of a range of 1.9."}, "notes": ["The parameters are for atoms at rest. Velocities are for the γ ray of 89.4 keV. The coupling is eQVzz, for the excited level's tabulated quadrupole moment Q of +231 mb (Stone, IAEA, INDC(NDS)-0833, 2021).", "The isomer shift is against Ru metal, from the density at the nucleus by a straight line that is fitted to the measured shifts of 11 sites. Four of those are complex ions, which we calculated in salts of our own choice. We haven't compared this nucleus's calculated couplings with measured ones. Any hyperfine field from the 4f moments of Sm is left out.", "The remaining notes are on the crystal's structure and ground state.", "Sm is calculated as trivalent, with its 4f electrons held in the core, so their moment and levels are left out. Its PAW file is pslibrary's, regenerated with an added f projector that was set by agreement with VASP."], "structure": {"cell": {"a": 7.336, "b": 9.494, "c": 6.463}, "sites": [["Sm", "4c", 0.0468, 0.25, 0.1394], ["Sm", "8d", 0.1758, 0.0675, 0.6727], ["Ru", "4c", 0.389, 0.25, 0.9603]], "relaxed_in": "r²SCAN", "starting_structure": "a calculated one from the Materials Project"}, "values": {"sites": {"Ru": {"isomer_shift_mm_per_s": 0.22, "quadrupole_coupling_mm_per_s": 0.41, "Vzz_1e21_V_per_m2": 5.31, "asymmetry": 0.79, "Vzz_axis": "at 20° to its shortest bond (to Sm)"}}}, "ground_state": {"method": "r²SCAN", "program": "our DFT code", "energy_above_hull_meV_per_atom": 0, "magnetic_order_without_4f_moments": "none"}, "notes_on_the_results": {"notes": ["By Löwdin's projections, Ru's d orbitals hold 7.58 electrons, and dxy + dx²−y² − (dxz + dyz)/2 − dz² is −0.01, with z along the axis of Vzz. These counts move charge from anions to cations, so they compare only between sites with like neighbours, and to about 0.03 electron. A positive imbalance makes Vzz more positive, but uneven p orbitals, which aren't counted, often outweigh it."]}, "run_times": {"this_property": ["Our DFT code, r²SCAN single point with electric field gradients, 2 runs (16 atoms): 15 s (200 k-points) and 27 s (420 k-points) on 16 vCPUs (AMD EPYC).", "Our DFT code, r²SCAN single point (16 atoms, 200 k-points): 23 s on 16 vCPUs (AMD EPYC).", "Together these used 17 vCPU-minutes."]}}